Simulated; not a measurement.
{"formula": "SrAg2SnSe3S", "space_group": "P1", "property": "surface energy and band edges", "of": {"face": "(1 -1 1)", "terminations": ["SeS, with SrAg2Sn at 1.45 Å beneath it as cut", "2 Se, with SrAg2Sn at 1.46 Å beneath it as cut"]}, "method": {"name": "r²SCAN+rVV10 on a slab, with HSE06 for the band edges that are marked so", "program": "dft", "known_error": "In our tests on ten faces, ionisation energies were on average 0.4 eV off in HSE06 and 0.8 in r²SCAN, and up to 1.1 and 1.7 too low (MgO), and seven faces' affinities 0.3 and 0.4 eV off on average, and up to 0.9 and 1.2; the surface energy is untested."}, "notes": ["The cut breaks 5.3 Ag–Se (2.83 to 2.93 Å), 5.3 Sr–Se (3.34 to 3.36 Å), 1.8 Ag–S (2.74 Å) and 1.8 Sr–S (3.36 Å) bonds per nm², for the two new faces together.", "The slab's two sides differ, so its energy and stress are their means, and any pair of numbers is in the order of the terminations.", "The slab is bare and stoichiometric. A learned potential (PET-OMat) chose its cut and starting positions, from which r²SCAN+rVV10 relaxed it, with its middle held. A reconstruction may have been missed.", "The values leave out spin–orbit coupling.", "The remaining notes are on the crystal's structure and ground state.", "r²SCAN+rVV10 puts Cu's and Ag's filled d levels too high, so such a compound's gap is typically 0.6 to 1.1 eV too narrow, and can close."], "structure": {"cell": {"a": 6.435, "b": 6.463, "c": 6.484, "alpha": 104.26, "beta": 111.33, "gamma": 113.18}, "sites": [["Ag", "1a", 0, 0, 0], ["Ag", "1a", 0.0037, 0.6145, 0.647], ["Sr", "1a", 0.5048, 0.8215, 0.3325], ["Sn", "1a", 0.4916, 0.3194, 0.8288], ["Se", "1a", 0.4995, 0.9376, 0.854], ["Se", "1a", 0.5004, 0.3449, 0.4483], ["Se", "1a", 0.9067, 0.7069, 0.2103], ["S", "1a", 0.1046, 0.2967, 0.8168]], "relaxed_in": "r²SCAN+rVV10", "starting_structure": "a calculated one from the Open Quantum Materials Database", "slab": {"atoms": 40, "thickness_A": 18.2, "surface_cell": {"a": 7.1, "b": 7.95, "gamma": 90.1}}}, "values": {"mean_surface_energy_J_per_m2": 0.36, "ionisation_energy_eV": [4.93, 4.77], "electron_affinity_eV": [4.69, 4.53], "ionisation_energy_hse06_eV": [5.24, 5.07], "electron_affinity_hse06_eV": [4.52, 4.35], "mean_tensile_surface_stress_averaged_over_directions_N_per_m": 1.0, "outer_atoms_move_out_from_slab_middle_A": [{"Se": 0.1, "S": 0.01}, {"Se": 0.09}]}, "ground_state": {"method": "r²SCAN+rVV10", "program": "dft", "energy_above_hull_meV_per_atom": 19, "magnetic_order": "none"}, "run_times": {"this_property": ["The learned potential PET-OMat, first guess at the structure, which DFT may not use (8 atoms): 8 s on 4 vCPUs (Intel Xeon).", "The learned potential PET-OMat, screening and relaxations of candidate slabs, 4 runs (at most 128 atoms): from 73 s (1 face) to 3.2 min (13 faces) on 16 vCPUs, summing to 7.8 min.", "r²SCAN+rVV10 single point, 13 runs: from 6 s (8 atoms, 160 k-points) to 1.9 min (64 atoms, 12 k-points, cell with vacuum) on 16 vCPUs, summing to 12 min.", "r²SCAN+rVV10 relaxation in a fixed cell, 4 runs (12 k-points, cell with vacuum): from 30 s (24 atoms, 6 steps) to 6.5 min (64 atoms, 8 steps) on 16 vCPUs, summing to 11 min.", "r²SCAN+rVV10 single point with band energies, 2 runs (cell with vacuum): 2.6 min (40 atoms, 16 k-points, bands at 20 k-points) and 5.6 min (64 atoms, 12 k-points, bands at 17 k-points) on 16 vCPUs (Intel Xeon).", "r²SCAN+rVV10 single point with band energies (8 atoms, 100 k-points, bands at 1 k-point): 31 s on 4 vCPUs (Intel Xeon).", "HSE06 single point with band energies (8 atoms, 100 k-points, bands at 2 k-points): 70 s on 16 vCPUs (AMD EPYC).", "HSE06 single point (8 atoms, 100 k-points): 3.3 min on 16 vCPUs (AMD EPYC).", "HSE06 single point (24 atoms, 9 k-points, cell with vacuum): 2.5 min on 16 vCPUs (Intel Xeon).", "Together these used 12 vCPU-hours.", "These runs were for 4 cuts of its faces together."]}}